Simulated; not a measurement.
{"formula": "Ba2MgAs2", "space_group": "Cmc2_1", "property": "point defect", "of": {"defect": "La on Ba's site", "site": ["Ba", "4a", 0, 0.0422, 0]}, "method": {"name": "DD-RSH-CAM supercell at one k-point, with the atoms held where r²SCAN+rVV10 left them after a search in PBEsol, and corrected for its size", "program": "VASP 6.6.1, with our DFT code for the band gap and the permittivities, and pydefect 0.10.1 for the correction", "known_error": "Seventeen donors' levels were 0.19 eV from measured ones on average, but the six deeper than 0.1 eV were 0.4 off and the worst 1.7."}, "notes": ["Charges from +1 to −1 were calculated, in a supercell of 50 atoms whose images lie 12.1 Å apart. There, at one mean-value k-point, away from Γ, VASP relaxed eleven defect structures with PBEsol, and then, with r²SCAN+rVV10, the best at each charge that the defect held. A relaxation stops, often at its first step in the second functional, once it is predicted to gain under 4 meV more in the first or 8 meV in the second, and that gain is counted. One that runs out of steps may have up to 50 meV left. The size correction (after Kumagai and Oba) uses a static permittivity of 15.2 to 15.7 by axis. Of two sites it is on the one that is lowest at a charge of +1, by 0.47 eV in PBEsol. Its other charges were started only there, and on another site its levels may differ.", "Only the nearest neighbours are listed, so longer bonds may be left out.", "A shallow level's depth isn't the hybrid's own, since the model takes its mass and permittivity from the study in r²SCAN.", "The remaining notes are on the crystal's structure and ground state.", "The gap in r²SCAN+rVV10 is typically 20 to 30% too narrow, by our tests."], "caution": "Some of these results are doubtful; see the notes after them.", "structure": {"cell": {"a": 4.58, "b": 17.3, "c": 8.138}, "sites": [["Ba", "4a", 0, 0.0422, 0], ["Ba", "4a", 0, 0.2037, 0.3275], ["Mg", "4a", 0, 0.4072, 0.1411], ["As", "4a", 0, 0.168, 0.7135], ["As", "4a", 0, 0.4437, 0.8031]], "relaxed_in": "r²SCAN+rVV10", "starting_structure": "a calculated one from the Open Quantum Materials Database"}, "values": {"host_band_gap_eV": 1.6, "stable_charges": [1, 0], "transition_levels": [{"charges": "+1/0", "above_valence_band_eV": 1.57, "below_conduction_band_eV": 0.02, "kind": "shallow donor"}]}, "ground_state": {"method": "r²SCAN+rVV10", "program": "our DFT code", "energy_above_hull_meV_per_atom": 0, "magnetic_order": "none"}, "notes_on_the_results": {"notes": ["VASP then ran DD-RSH-CAM on two of the defect's structures and on the perfect cell, with the atoms held. Those are the states that were stable in r²SCAN or might become so, with any other spin that lay lowest in PBEsol but that neither of the two could hold, and the hybrid hasn't tested any other charge. The valence-band top is the perfect cell's highest level, moved by r²SCAN's step from its k-point to the true top, and the gap of 1.6 eV is DD-RSH-CAM's by our DFT code. DD-RSH-CAM's share of exact exchange falls from 100% at short range to 12% at long range, which is the inverse of the crystal's electronic permittivity, and is half way between at 0.4 Å.", "As the Fermi level rises through the gap, the defect's charge goes from +1 to 0. (+1/0) is shallow: no deeper state of its electron was found, and a hydrogen-like model with a calculated band mass of 0.42 free-electron masses binds it by roughly 0.024 eV. No negative state was found to be stable in the gap.", "Counting from the valence-band top, the study from r²SCAN+rVV10's energies, in HSE06's gap of 1.5 eV, has (+1/0) shallow, about 0.024 eV from the conduction-band bottom by a hydrogen-like model.", "At a charge of +1, it has 5 As at 3.01 to 3.28 Å, 4 Mg at 3.40 to 3.79 Å and 1 Ba at 3.95 Å, where Ba had 5 As at 3.19 to 3.37 Å, 4 Mg at 3.47 to 3.81 Å and 1 Ba at 3.86 Å.", "In DD-RSH-CAM some of the charge is in a band at a charge of 0, so that state is left out.", "Where La has a partly filled d or f shell, its levels are less sure, since its structures and spins come from semilocal functionals, and a hybrid too can misplace such a shell. At a charge of −1 the extra electrons spread widely from each of the search's usual starting structures that settled in PBEsol, whose conduction band lies too low. So four distorted starting structures were relaxed again at a k-point where that band lies 0.14 eV higher. None gave a settled structure with those electrons localised in the gap. A DX centre isn't ruled out.", "These further numbers aren't settled. A state at a charge of 0 isn't counted, since some of the charge is in a band. If it is counted, then by DD-RSH-CAM's own states, at +1 and 0, (+1/0) lies 0.08 eV inside the conduction band. The energy of so spread an electron depends on the cell. At its one k-point, the perfect crystal's lowest empty level lies 0.43 eV above the conduction-band bottom, and the electron gains up to 0.20 eV by exchange with itself.", "Another form of this crystal is 2 meV per atom lower, so this one may be unstable to a distortion that this supercell can't hold."]}, "run_times": {"this_property": ["Our DFT code, r²SCAN DFPT permittivity and Born charges with their ground state (10 atoms, 80 k-points, further k-points of its own for the field's response): 56 s on 16 vCPUs (AMD EPYC).", "Our DFT code, RPA@r²SCAN dielectric matrix at one q-point with its ground state (10 atoms, 3 k-points, 1,345 empty bands, 150 eV screening cutoff): 66 s on 16 vCPUs (Intel Xeon).", "Our DFT code, DD-RSH-CAM single point (10 atoms, 48 k-points): 1.8 min on 16 vCPUs (Intel Xeon).", "Our DFT code, DD-RSH-CAM's screened stand-in single point with band energies (10 atoms, 48 k-points, bands at 2 k-points): 2.9 min on 16 vCPUs (Intel Xeon).", "Our DFT code, r²SCAN single point, 2 runs (10 atoms): 12 s (36 k-points) and 25 s (144 k-points) on 4 vCPUs (AMD EPYC).", "Our DFT code, r²SCAN single point with band energies, 2 runs (10 atoms, 36 k-points): 18 s (bands at 17 k-points) and 36 s (bands at 62 k-points) on 4 vCPUs (AMD EPYC).", "Our DFT code, HSE06 single point with band energies (10 atoms, 48 k-points, bands at 2 k-points): 2.8 min on 16 vCPUs (AMD EPYC).", "Our DFT code, r²SCAN single point with band energies (10 atoms, 80 k-points, bands at 4 k-points): 18 s on 4 vCPUs (AMD EPYC).", "Our DFT code, r²SCAN DFPT Γ-point phonons, permittivity and Born charges with their ground state (10 atoms, 80 k-points, further k-points of its own for the field's response): 79 s on 16 vCPUs (AMD EPYC).", "pydefect, finite-size charge corrections, 11 runs: 2 to 3 s each on 4 vCPUs, summing to 26 s.", "Its runs, timed or not, include those on the perfect crystal, and the semilocal search for the defect's structures."]}}